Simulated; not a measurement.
{"formula": "Ba2MgP2", "space_group": "Cmc2_1", "property": "Seebeck coefficient against doping and temperature", "of": {"carriers": "electrons"}, "method": {"name": "Boltzmann equation at a constant relaxation time, on r²SCAN's bands with spin–orbit coupling and without rVV10", "program": "The DFT code and BoltzTraP2 26.3.1", "known_error": "In our only tests with gaps over 1 eV in r²SCAN, on three oxides and TiCoSb, whose gaps reach 2.2 eV, it fell short of all 14 measured coefficients, typically by a third. Our checks add no k-points between the lines that a note describes, so a value can occasionally be off by several times what they show, above all where many bands cross near an edge, as in a supercell."}, "notes": ["Each mass is that of one parabolic band with as many electrons and the same conductivity or Seebeck coefficient.", "The values without an axis are for grains of all orientations side by side.", "While one sign of carrier conducts, the coefficient depends on how the relaxation time changes with energy, and not on its length. The second set of values has scattering in proportion to the density of states, which in doped crystals missed measurements by more, nearly always falling short, and sometimes had the wrong sign.", "Doping only moves the Fermi level in the static crystal's bands, which is crude at 10²¹ per cm³. Phonon drag and polarons are left out, and whether the crystal can be so doped or so heated isn't calculated.", "The remaining notes are on the crystal's structure and ground state.", "The gap in r²SCAN+rVV10 is typically 20 to 30% too narrow, by our tests."], "structure": {"cell": {"a": 4.468, "b": 16.898, "c": 8.002}, "sites": [["Ba", "4a", 0, 0.0445, 0], ["Ba", "4a", 0, 0.2033, 0.3273], ["Mg", "4a", 0, 0.4074, 0.1397], ["P", "4a", 0, 0.1674, 0.7097], ["P", "4a", 0, 0.4458, 0.8061]], "relaxed_in": "r²SCAN+rVV10", "starting_structure": "a calculated one, made by putting other elements into a structure from the Materials Project or the Crystallography Open Database and relaxing it with the learned potential PET-OMat"}, "values": {"net_doping_per_cm3": [1e+18, 1e+19, 1e+20, 1e+21], "seebeck_coefficient_microvolt_per_K": {"300 K": [-416, -225, -76, -37], "600 K": [-513, -317, -146, -72], "900 K": [-583, -388, -209, -101]}, "seebeck_coefficient_with_scattering_by_density_of_states_microvolt_per_K": {"300 K": [-369, -181, -45, -4], "600 K": [-454, -259, -85, 4], "900 K": [-505, -309, -123, -3]}, "seebeck_coefficient_by_axis_microvolt_per_K": {"a": {"300 K": [-417, -225, -76, -33], "600 K": [-512, -316, -144, -63], "900 K": [-578, -383, -202, -88]}, "b": {"300 K": [-416, -224, -75, -19], "600 K": [-508, -312, -136, -46], "900 K": [-567, -371, -188, -72]}, "c": {"300 K": [-416, -225, -76, -52], "600 K": [-519, -324, -159, -97], "900 K": [-608, -414, -241, -131]}}, "conductivity_over_relaxation_time_1e18_per_ohm_m_s": {"300 K": [0.058, 0.58, 5.4, 36], "600 K": [0.054, 0.54, 5.1, 35], "900 K": [0.049, 0.49, 4.6, 33]}, "conductivity_over_relaxation_time_by_axis_1e18_per_ohm_m_s": {"a": {"300 K": [0.11, 1.1, 9.9, 61], "600 K": [0.1, 0.99, 9.3, 58], "900 K": [0.089, 0.88, 8.3, 54]}, "b": {"300 K": [0.03, 0.3, 2.8, 13], "600 K": [0.028, 0.28, 2.6, 12], "900 K": [0.024, 0.24, 2.2, 12]}, "c": {"300 K": [0.037, 0.37, 3.4, 36], "600 K": [0.035, 0.35, 3.3, 35], "900 K": [0.034, 0.34, 3.3, 33]}}, "undoped_seebeck_coefficient_microvolt_per_K": {"600 K": -426, "900 K": -361}, "undoped_seebeck_coefficient_with_scattering_by_density_of_states_microvolt_per_K": {"600 K": -778, "900 K": -590}, "undoped_seebeck_coefficient_by_axis_microvolt_per_K": {"a": {"600 K": -450, "900 K": -378}, "b": {"600 K": -400, "900 K": -334}, "c": {"600 K": -384, "900 K": -337}}, "undoped_conductivity_over_relaxation_time_1e18_per_ohm_m_s": {"600 K": 2.7e-05, "900 K": 0.0028}, "undoped_conductivity_over_relaxation_time_by_axis_1e18_per_ohm_m_s": {"a": {"600 K": 5e-05, "900 K": 0.0051}, "b": {"600 K": 1.4e-05, "900 K": 0.0014}, "c": {"600 K": 1.8e-05, "900 K": 0.002}}, "undoped_carriers_of_each_sign_per_cm3": {"600 K": 350000000000000.0, "900 K": 4.2e+16}, "fermi_level_above_the_conduction_band_bottom_eV": {"300 K": [-0.06, 0.01, 0.13, 0.41], "600 K": [-0.18, -0.05, 0.11, 0.4], "900 K": [-0.32, -0.14, 0.07, 0.37]}, "conductivity_mass_in_electron_masses": {"300 K": [0.48, 0.49, 0.53, 0.77], "600 K": [0.52, 0.52, 0.56, 0.8], "900 K": [0.57, 0.58, 0.61, 0.86]}, "seebeck_mass_in_electron_masses": {"300 K": [0.55, 0.55, 0.57, 1.2], "600 K": [0.58, 0.58, 0.63, 1.2], "900 K": [0.68, 0.68, 0.75, 1.2]}, "highest_power_factor_over_relaxation_time_1e10_W_per_m_K2_s": {"300 K": 5.3, "600 K": 18, "900 K": 33}, "doping_at_that_power_factor_per_cm3": {"300 K": 7e+20, "600 K": 1e+21, "900 K": 1e+21}, "seebeck_coefficient_at_that_power_factor_microvolt_per_K": {"300 K": -44, "600 K": -72, "900 K": -101}, "with_a_coefficient_of_at_least_100_microvolt_per_K": {"highest_power_factor_over_relaxation_time_1e10_W_per_m_K2_s": {"300 K": 3.5, "600 K": 13}, "doping_at_that_power_factor_per_cm3": {"300 K": 3e+19, "600 K": 3e+20}, "seebeck_coefficient_at_that_power_factor_microvolt_per_K": {"300 K": -135, "600 K": -100}}, "gap_of_these_bands_eV": 1.23}, "ground_state": {"method": "r²SCAN+rVV10", "program": "dft", "energy_above_hull_meV_per_atom": 0, "magnetic_order": "none"}, "notes_on_the_results": {"notes": ["The bands have a gap of 1.23 eV, against a gap of 1.23 eV without spin–orbit coupling.", "Within 0.3 eV of their bottom, the conduction bands have minima at the zone-boundary point k = (0, 1, 0) (one valley). Here k is in the reciprocal axes of the conventional cell. Valleys with a barrier of under 15 meV between them count as one. Where two bands cross, the interpolation can make the crossing look like a valley.", "The sums count the calculated bands' states within 1.2 eV of the band edges, with BoltzTraP2's limit on the Fermi function's argument (fd._FD_XMAX) set to 60. For the second set, our script finds the mean squared velocity at each energy in bins of 0.005 meV, on up to eight randomly shifted k-meshes.", "BoltzTraP2 interpolated the bands from 384 k-points that symmetry leaves distinct, and misses further points near the edges by about 1 meV. The crystal's lattice planes lie up to 8.4 Å apart, so each k-point near a band edge was put on a line of 16 across the zone, at right angles to those planes. As a check, the sums were repeated with lines of half as many, and with a Fourier series that is smoother from one line to the next, each time with other random shifts. That changes the given tables of Seebeck coefficients and conductivities by 5% or less, with a coefficient's size taken as at least 86 μV/K and at most 500.", "The undoped values hang on the gap, and the coefficient above all on the assumption that electrons and holes have the same relaxation time. At 600 and 900 K they hold only for a perfect crystal, since a real one's defects can outnumber so few carriers. At 300 K so few carriers cross the gap that they aren't given.", "The highest power factor is sought among the dopings of 10¹⁷ to 10²¹ per cm³ that give the coefficient the carriers' own sign, and leave the Fermi level within 0.5 eV of the gap. At 600 and 900 K it is still rising at one of those limits. At 300 and 600 K its coefficient is under 100 μV/K in size, so the carriers' own conduction of heat would leave a poor thermoelectric."]}, "run_times": {"this_property": ["r²SCAN single point, 2 runs (10 atoms): 14 s (45 k-points) and 32 s (160 k-points) on 4 vCPUs (AMD EPYC).", "r²SCAN single point with band energies, 2 runs (10 atoms, 45 k-points): 19 s (bands at 17 k-points) and 26 s (bands at 62 k-points) on 4 vCPUs (AMD EPYC).", "r²SCAN+SOC single point with band energies, 3 runs (10 atoms, 45 k-points): from 18 s (bands at 47 k-points) to 43 s (bands at 112 k-points) on 16 vCPUs (AMD EPYC), summing to 81 s.", "r²SCAN+SOC single point with band energies (10 atoms, 45 k-points, bands at 226 k-points): 2.8 min on 16 vCPUs (Intel Xeon).", "BoltzTraP2, band interpolation and Boltzmann transport, 3 runs (10 atoms, 24 bands): from 20 s to 23 s (both of those: 384 irreducible k-points) on 4 vCPUs (AMD EPYC), summing to 63 s.", "BoltzTraP2, band interpolation and search for valleys (10 atoms, 24 bands, 164 irreducible k-points): 3 s on 4 vCPUs (AMD EPYC).", "Together these used 76 vCPU-minutes."]}}